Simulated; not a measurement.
{"formula": "PtGeSe3", "space_group": "C2/m", "property": "Seebeck coefficient against doping and temperature", "of": {"carriers": "electrons"}, "method": {"name": "Boltzmann equation at a constant relaxation time, on r²SCAN's bands with spin–orbit coupling and without rVV10", "program": "The DFT code and BoltzTraP2 26.3.1", "known_error": "In our tests on 18 doped crystals with gaps under 1 eV in r²SCAN, it missed 76 measured coefficients by 24 μV/K in the median, and nine in ten by under 100. Our checks add no k-points between the lines that a note describes, so a value can occasionally be off by several times what they show, above all where many bands cross near an edge, as in a supercell."}, "notes": ["Each mass is that of one parabolic band with as many electrons and the same conductivity or Seebeck coefficient. Those are of the electrons alone, and count the undoped crystal's own among them.", "The values without an axis are for grains of all orientations side by side. In so low a symmetry the axes are the conductivity's principal ones, which are found anew at each doping and temperature.", "While one sign of carrier conducts, the coefficient depends on how the relaxation time changes with energy, and not on its length. The second set of values has scattering in proportion to the density of states, which in doped crystals missed measurements by more, nearly always falling short, and sometimes had the wrong sign.", "Doping only moves the Fermi level in the static crystal's bands, which is crude at 10²¹ per cm³. Phonon drag and polarons are left out, and whether the crystal can be so doped or so heated isn't calculated."], "caution": "Some of these results are doubtful; see the notes after them.", "structure": {"cell": {"a": 14.92, "b": 3.645, "c": 9.532, "beta": 107.72}, "sites": [["Pt", "4i", 0.1195, 0, 0.4749], ["Ge", "4i", 0.4169, 0, 0.1936], ["Se", "4i", 0.1289, 0, 0.9721], ["Se", "4i", 0.3189, 0, 0.3513], ["Se", "4i", 0.4155, 0, 0.7042]], "relaxed_in": "r²SCAN+rVV10", "starting_structure": "a calculated one from the Open Quantum Materials Database"}, "values": {"net_doping_per_cm3": [1e+18, 1e+19, 1e+20, 1e+21], "seebeck_coefficient_microvolt_per_K": {"300 K": [-374, -185, -53, -49], "600 K": [-464, -270, -112, -80], "900 K": [-461, -342, -178, -105]}, "seebeck_coefficient_with_scattering_by_density_of_states_microvolt_per_K": {"300 K": [-332, -146, -21, -12], "600 K": [-410, -216, -47, 5], "900 K": [-431, -264, -82, 7]}, "seebeck_coefficient_by_axis_microvolt_per_K": {"best conducting": {"300 K": [-371, -182, -51, -67], "600 K": [-459, -265, -106, -102], "900 K": [-476, -332, -164, -123]}, "second": {"300 K": [-369, -180, -45, -29], "600 K": [-451, -256, -89, -59], "900 K": [-414, -311, -222, -93]}, "third": {"300 K": [-392, -202, -66, -12], "600 K": [-496, -302, -150, -30], "900 K": [-502, -397, -148, -59]}}, "conductivity_over_relaxation_time_1e18_per_ohm_m_s": {"300 K": [0.074, 0.73, 6.2, 34], "600 K": [0.068, 0.67, 5.7, 33], "900 K": [0.071, 0.58, 5.0, 32]}, "conductivity_over_relaxation_time_by_axis_1e18_per_ohm_m_s": {"best conducting": {"300 K": [0.091, 0.89, 7.2, 59], "600 K": [0.081, 0.79, 6.6, 57], "900 K": [0.08, 0.66, 5.6, 53]}, "second": {"300 K": [0.09, 0.88, 6.7, 31], "600 K": [0.078, 0.76, 5.8, 29], "900 K": [0.075, 0.59, 5.0, 28]}, "third": {"300 K": [0.04, 0.42, 4.7, 13], "600 K": [0.044, 0.45, 4.8, 13], "900 K": [0.057, 0.47, 4.5, 13]}}, "undoped_seebeck_coefficient_microvolt_per_K": {"600 K": -312, "900 K": -239}, "undoped_seebeck_coefficient_with_scattering_by_density_of_states_microvolt_per_K": {"600 K": -611, "900 K": -418}, "undoped_seebeck_coefficient_by_axis_microvolt_per_K": {"best conducting": {"600 K": -225, "900 K": -146}, "second": {"600 K": -499, "900 K": -351}, "third": {"600 K": -190, "900 K": -230}}, "undoped_conductivity_over_relaxation_time_1e18_per_ohm_m_s": {"600 K": 0.0014, "900 K": 0.034}, "undoped_conductivity_over_relaxation_time_by_axis_1e18_per_ohm_m_s": {"best conducting": {"600 K": 0.0017, "900 K": 0.039}, "second": {"600 K": 0.0015, "900 K": 0.035}, "third": {"600 K": 0.001, "900 K": 0.029}}, "undoped_carriers_of_each_sign_per_cm3": {"600 K": 1.5e+16, "900 K": 4.2e+17}, "fermi_level_above_the_conduction_band_bottom_eV": {"300 K": [-0.05, 0.02, 0.18, 0.46], "600 K": [-0.15, -0.03, 0.16, 0.45], "900 K": [-0.28, -0.1, 0.12, 0.42]}, "conductivity_mass_in_electron_masses": {"300 K": [0.38, 0.39, 0.45, 0.82], "600 K": [0.42, 0.42, 0.49, 0.85], "900 K": [0.48, 0.49, 0.56, 0.89]}, "seebeck_mass_in_electron_masses": {"300 K": [0.39, 0.39, 0.38, 1.6], "600 K": [0.4, 0.4, 0.45, 1.4], "900 K": [0.47, 0.48, 0.57, 1.3]}, "highest_power_factor_over_relaxation_time_1e10_W_per_m_K2_s": {"300 K": 8.3, "600 K": 21, "900 K": 35}, "doping_at_that_power_factor_per_cm3": {"300 K": 9e+20, "600 K": 1e+21, "900 K": 1e+21}, "seebeck_coefficient_at_that_power_factor_microvolt_per_K": {"300 K": -51, "600 K": -80, "900 K": -105}, "with_a_coefficient_of_at_least_100_microvolt_per_K": {"highest_power_factor_over_relaxation_time_1e10_W_per_m_K2_s": {"300 K": 2.6, "600 K": 7.6}, "doping_at_that_power_factor_per_cm3": {"300 K": 2e+19, "600 K": 1e+20}, "seebeck_coefficient_at_that_power_factor_microvolt_per_K": {"300 K": -143, "600 K": -100}}, "gap_of_these_bands_eV": 0.81}, "ground_state": {"method": "r²SCAN+rVV10", "program": "dft", "energy_above_hull_meV_per_atom": 80, "magnetic_order": "none"}, "notes_on_the_results": {"notes": ["The undoped crystal's own electrons and holes change the coefficient by 10 μV/K or more up to 10¹⁸ per cm³ at 900 K, and the second set's often at heavier doping and lower temperature too. Those values hang on the gap, and on giving electrons and holes the same relaxation time. r²SCAN usually makes a gap too narrow. HSE06 gives these bands a gap of 1.34 eV.", "The bands have a gap of 0.81 eV, against a gap of 0.87 eV without spin–orbit coupling.", "Within 0.3 eV of their bottom, the conduction bands have minima at the zone-boundary point k = (0, 0, 0.5) (one valley). Here k is in the reciprocal axes of the conventional cell. Valleys with a barrier of under 15 meV between them count as one. Where two bands cross, the interpolation can make the crossing look like a valley.", "The sums count the calculated bands' states within 1.2 eV of the band edges, with BoltzTraP2's limit on the Fermi function's argument (fd._FD_XMAX) set to 60. For the second set, our script finds the mean squared velocity at each energy in bins of 0.005 meV, on up to eight randomly shifted k-meshes.", "BoltzTraP2 interpolated the bands from 984 k-points that symmetry leaves distinct, and misses further points near the edges by about 1 meV. The crystal's lattice planes lie up to 9.1 Å apart, so each k-point near a band edge was put on a line of 16 across the zone, at right angles to those planes. As a check, the sums were repeated with lines of half as many, and with a Fourier series that is smoother from one line to the next, each time with other random shifts. That changes the given tables of Seebeck coefficients and conductivities by 1% or less, with a coefficient's size taken as at least 86 μV/K and at most 500.", "The undoped values hang on the gap, and the coefficient above all on the assumption that electrons and holes have the same relaxation time. At 600 K they hold only for a perfect crystal, since a real one's defects can outnumber so few carriers. At 300 K so few carriers cross the gap that they aren't given.", "The highest power factor is sought among the dopings of 10¹⁷ to 10²¹ per cm³ that give the coefficient the carriers' own sign, and leave the Fermi level within 0.5 eV of the gap. At 600 and 900 K it is still rising at one of those limits. At 300 and 600 K its coefficient is under 100 μV/K in size, so the carriers' own conduction of heat would leave a poor thermoelectric.", "The remaining notes are on the crystal's structure and ground state.", "The crystal's relaxation moved far from the starting structure.", "At its size, the gap in r²SCAN+rVV10 is typically 20 to 40% too narrow, by our tests, and can be under half the real one."]}, "run_times": {"this_property": ["r²SCAN single point, 2 runs (10 atoms): 9 s (60 k-points) and 20 s (180 k-points) on 4 vCPUs (AMD EPYC).", "r²SCAN single point with band energies (10 atoms, 120 k-points, bands at 138 k-points): 13 s on 16 vCPUs (AMD EPYC).", "r²SCAN single point with band energies (10 atoms, 120 k-points, bands at 5 k-points): 15 s on 4 vCPUs (AMD EPYC).", "r²SCAN+SOC single point with band energies, 3 runs (10 atoms, 96 k-points): from 48 s (bands at 56 k-points) to 84 s (bands at 95 k-points) on 16 vCPUs (Intel Xeon), summing to 3.1 min.", "r²SCAN+SOC single point with band energies, 4 runs (10 atoms, 96 k-points): from 2.0 min (bands at 207 k-points) to 3.9 min (bands at 208 k-points) on 16 vCPUs (Intel Xeon), summing to 10 min.", "BoltzTraP2, band interpolation and Boltzmann transport, 3 runs (10 atoms, 8 bands): from 9 s (503 irreducible k-points) to 13 s (984 irreducible k-points) on 4 vCPUs (Intel Xeon), summing to 33 s.", "BoltzTraP2, band interpolation and search for valleys (10 atoms, 8 bands, 159 irreducible k-points): 3 s on 4 vCPUs (AMD EPYC).", "Together these used 3.7 vCPU-hours."]}}